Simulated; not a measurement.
{"formula": "MnRuSe2", "space_group": "P-4m2", "property": "magnetic moments under pressure", "method": {"name": "r²SCAN+rVV10, from cells of slightly less and more volume with the shape and atoms relaxed, at 0 K", "program": "dft", "known_error": "In our tests of r²SCAN on three strongly magnetic metals, the net moment's fall with pressure was within 12% of the measured one in two of them, but three times too small in YFe₂, and in 29 crystals whose d ln m/d ln V was 1 or more, another meta-GGA found no magnetic order in half, and typically differed by a factor of two in the rest."}, "notes": ["Its molecules, chains or layers are only weakly bound to one another, so the modulus, and any slope per GPa, is rough.", "The remaining notes are on the crystal's structure and ground state.", "Without a U, r²SCAN+rVV10 can turn an insulating sulfide or selenide with moments into a metal, as r²SCAN did GaV₄S₈ in our tests, though most such metals had no gap in HSE06 either.", "r²SCAN+rVV10 can give a metal moments that are too large, or that the real one lacks, and can choose the wrong order."], "caution": "The crystal's structure or ground state is in some doubt; see the notes after the results.", "values": {"log_moment_slope_with_log_volume": 0.7, "hydrostatic_bulk_modulus_GPa": 31.8}, "structure": {"cell": {"a": 3.812, "c": 5.62}, "sites": [["Mn", "1a", 0, 0, 0], ["Ru", "1b", 0.5, 0.5, 0], ["Se", "2g", 0, 0.5, 0.2738]], "relaxed_in": "r²SCAN+rVV10", "starting_structure": "a calculated one from the Alexandria database"}, "ground_state": {"method": "r²SCAN+rVV10", "program": "dft", "energy_above_hull_meV_per_atom": 312, "magnetic_order": "antiferromagnetic"}, "notes_on_the_results": {"notes": ["With 2% less and more volume (steps of 0.02 in ln V), and the shape and atoms relaxed, in the same magnetic order, the pressure changes by +0.70 and −0.57 GPa, which is a bulk modulus of 31.8 GPa. Each 1% of volume changes a by 0.16% and c by 0.69%.", "The integral of the spin density's size, which is 1.20 μB per atom, changes by −1.35% when squeezed and by +1.44% when stretched, so d ln m/d ln V is 0.70.", "The remaining notes are on the crystal's structure and ground state.", "The ground state leaves out spin–orbit coupling, which is strong on Ru, and can change or remove the moments, and with them the order and any gap."]}, "run_times": {"this_property": ["r²SCAN+rVV10 relaxation in a fixed cell, 5 runs (8 atoms, 486 k-points, spin-polarised): from 20 s to 30 s (both of those: 3 steps) on 16 vCPUs (Intel Xeon), summing to 1.9 min."]}}